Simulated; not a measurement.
{"formula": "SnGeTe2", "space_group": "R3m", "property": "Seebeck coefficient against doping and temperature", "of": {"carriers": "holes"}, "method": {"name": "Boltzmann equation at a constant relaxation time, on r²SCAN's bands with spin–orbit coupling and without rVV10", "program": "The DFT code and BoltzTraP2 26.3.1", "known_error": "In our tests on six undoped semimetals at 300 K, it had the wrong sign in four, and missed the measured coefficients by 9 to 177 μV/K. In later tests with the DFT code on ScAs and WSi₂, whose bands overlap by over 1 eV, it had the right signs, and missed their small coefficients by up to 7 μV/K. In our tests on 18 doped crystals with gaps under 1 eV in r²SCAN, it missed 76 measured coefficients by 24 μV/K in the median, and nine in ten by under 100. Our checks add no k-points between the lines that a note describes, so a value can occasionally be off by several times what they show, above all where many bands cross near an edge, as in a supercell."}, "notes": ["Each mass is that of one parabolic band with as many holes and the same conductivity or Seebeck coefficient. Those are of the holes alone, and count the undoped crystal's own among them.", "The values without an axis are for grains of all orientations side by side.", "While one sign of carrier conducts, the coefficient depends on how the relaxation time changes with energy, and not on its length. The second set of values has scattering in proportion to the density of states, which in doped crystals missed measurements by more, nearly always falling short, and sometimes had the wrong sign. Among undoped semimetals it had the measured sign in CoSi, NbP, NbAs, TaAs and ScAs, but on r²SCAN's bands not in Fe₂VAl.", "Doping only moves the Fermi level in the static crystal's bands, which is crude at 10²¹ per cm³. Phonon drag and polarons are left out, and whether the crystal can be so doped or so heated isn't calculated.", "The remaining notes are on the crystal's structure and ground state.", "With spin–orbit coupling a gap in r²SCAN+rVV10 is usually too narrow, so it needn't be nearer the real one than the gap without."], "caution": "Some of these results are doubtful; see the notes after them.", "structure": {"cell": {"a": 4.184, "c": 24.708}, "sites": [["Sn", "3a", 0, 0, 0], ["Ge", "3a", 0, 0, 0.1752], ["Te", "3a", 0, 0, 0.5974], ["Te", "3a", 0, 0, 0.7841]], "relaxed_in": "r²SCAN+rVV10", "starting_structure": "a calculated one from the Alexandria database"}, "values": {"net_doping_per_cm3": [1e+18, 1e+19, 1e+20, 1e+21], "seebeck_coefficient_microvolt_per_K": {"300 K": [-54, -28, 53, 18], "600 K": [-83, -69, 56, 35], "900 K": [-90, -82, 3, 52]}, "seebeck_coefficient_with_scattering_by_density_of_states_microvolt_per_K": {"300 K": [30, 41, 19, 4], "600 K": [25, 28, 31, 14], "900 K": [13, 15, 26, 20]}, "seebeck_coefficient_by_axis_microvolt_per_K": {"a": {"300 K": [-18, 7, 53, 17], "600 K": [-44, -29, 71, 33], "900 K": [-52, -44, 34, 50]}, "c": {"300 K": [-146, -131, 54, 23], "600 K": [-181, -174, -14, 44], "900 K": [-182, -178, -105, 65]}}, "conductivity_over_relaxation_time_1e18_per_ohm_m_s": {"300 K": [4.5, 4.4, 8.8, 52], "600 K": [9.1, 8.9, 10, 51], "900 K": [15, 15, 14, 49]}, "conductivity_over_relaxation_time_by_axis_1e18_per_ohm_m_s": {"a": {"300 K": [4.9, 4.9, 11, 66], "600 K": [9.7, 9.6, 12, 64], "900 K": [16, 16, 17, 62]}, "c": {"300 K": [3.9, 3.3, 3.7, 25], "600 K": [7.9, 7.3, 5.2, 25], "900 K": [13, 13, 9.6, 25]}}, "undoped_seebeck_coefficient_microvolt_per_K": {"300 K": -57, "600 K": -85, "900 K": -91}, "undoped_seebeck_coefficient_with_scattering_by_density_of_states_microvolt_per_K": {"300 K": 29, "600 K": 24, "900 K": 13}, "undoped_seebeck_coefficient_by_axis_microvolt_per_K": {"a": {"300 K": -20, "600 K": -45, "900 K": -53}, "c": {"300 K": -147, "600 K": -182, "900 K": -183}}, "undoped_conductivity_over_relaxation_time_1e18_per_ohm_m_s": {"300 K": 4.6, "600 K": 9.1, "900 K": 15}, "undoped_conductivity_over_relaxation_time_by_axis_1e18_per_ohm_m_s": {"a": {"300 K": 4.9, "600 K": 9.7, "900 K": 16}, "c": {"300 K": 4.0, "600 K": 7.9, "900 K": 13}}, "undoped_carriers_of_each_sign_per_cm3": {"300 K": 1.9e+19, "600 K": 4.4e+19, "900 K": 8.3e+19}, "fermi_level_below_the_valence_band_top_eV": {"300 K": [0.03, 0.04, 0.15, 0.51], "600 K": [0.05, 0.06, 0.14, 0.5], "900 K": [0.07, 0.08, 0.13, 0.49]}, "conductivity_mass_in_electron_masses": {"300 K": [0.27, 0.27, 0.32, 0.54], "600 K": [0.31, 0.31, 0.34, 0.55], "900 K": [0.36, 0.36, 0.38, 0.57]}, "seebeck_mass_in_electron_masses": {"300 K": [0.44, 0.43, 0.41, 0.59], "600 K": [0.44, 0.44, 0.48, 0.59], "900 K": [0.51, 0.51, 0.54, 0.6]}, "highest_power_factor_over_relaxation_time_1e10_W_per_m_K2_s": {"300 K": 4.1, "600 K": 12, "900 K": 18}, "doping_at_that_power_factor_per_cm3": {"300 K": 4e+20, "600 K": 4e+20, "900 K": 5e+20}, "seebeck_coefficient_at_that_power_factor_microvolt_per_K": {"300 K": 41, "600 K": 71, "900 K": 77}, "overlap_of_these_bands_eV": 0.06}, "ground_state": {"method": "r²SCAN+rVV10", "program": "dft", "energy_above_hull_meV_per_atom": 63, "magnetic_order": "none"}, "notes_on_the_results": {"notes": ["The undoped crystal's own electrons and holes change the coefficient by 10 μV/K or more up to 10¹⁹ per cm³ at 300 K, up to 10²⁰ at 600 K and up to 10²⁰ at 900 K, and the second set's often at heavier doping and lower temperature too. Those values, of which some even have their sign reversed, hang on the overlap, and on giving electrons and holes the same relaxation time. r²SCAN can close a real gap. HSE06 gives these bands a gap of 0.05 eV.", "The bands have an overlap of 0.06 eV, against a gap of 0.16 eV without spin–orbit coupling. A narrow gap or an overlap can change much with the method, and these results with it.", "Within 0.3 eV of their top, the valence bands have maxima at a point near k = (0.03, 0.04, 0.02) (one valley, with one spin). Here k is in the reciprocal axes of the conventional cell. Valleys with a barrier of under 15 meV between them count as one. Where the coupling parts the spins, a valley that is named for a point may lie beside it. Where two bands cross, the interpolation can make the crossing look like a valley.", "The sums count the calculated bands' states within 1.2 eV of the band edges, with BoltzTraP2's limit on the Fermi function's argument (fd._FD_XMAX) set to 60. For the second set, our script finds the mean squared velocity at each energy in bins of 0.005 meV, on up to eight randomly shifted k-meshes.", "BoltzTraP2 interpolated the bands from 3,816 k-points that symmetry leaves distinct, and misses further points near the edges by about 1 meV. The crystal's lattice planes lie up to 8.2 Å apart, so each k-point near a band edge was put on a line of 16 across the zone, at right angles to those planes. As a check, the sums were repeated with lines of half as many, and with a Fourier series that is smoother from one line to the next, and on a coarser mesh of the interpolated bands, each time with other random shifts. That changes the given tables of Seebeck coefficients and conductivities by 1% or less, with a coefficient's size taken as at least 86 μV/K and at most 500.", "The undoped values hang on the overlap, and the coefficient above all on the assumption that electrons and holes have the same relaxation time. At 300, 600 and 900 K the two sets disagree even in its sign, so the bands alone don't settle it.", "The highest power factor is sought among the dopings of 10¹⁷ to 10²¹ per cm³ that give the coefficient the carriers' own sign, and leave the Fermi level within 0.5 eV of the overlap. At 300, 600 and 900 K its coefficient is under 100 μV/K in size, so the carriers' own conduction of heat would leave a poor thermoelectric.", "The remaining notes are on the crystal's structure and ground state.", "Another structure of this formula, one from Alexandria in space group R-3m, lies 27 meV per atom below the crystal.", "In r²SCAN+rVV10, a gap as narrow as this crystal's is often half the real one, or less."]}, "run_times": {"this_property": ["r²SCAN single point, 2 runs (4 atoms): 3 s (100 k-points) and 6 s (392 k-points) on 4 vCPUs (AMD EPYC).", "r²SCAN single point with band energies, 5 runs (4 atoms, 242 k-points): from 4 s (bands at 9 k-points) to 9 s (bands at 151 k-points) on 4 vCPUs (AMD EPYC), summing to 32 s.", "r²SCAN+SOC single point with band energies, 4 runs (4 atoms, 196 k-points): from 11 s (bands at 48 k-points) to 25 s (bands at 255 k-points) on 16 vCPUs, summing to 70 s.", "r²SCAN+SOC single point with band energies, 13 runs (4 atoms, 196 k-points): from 96 s to 5.0 min (both of those: bands at 239 k-points) on 4 vCPUs (Intel Xeon), summing to 37 min.", "BoltzTraP2, band interpolation and Boltzmann transport, 3 runs (4 atoms, 8 bands): from 3.2 min (2,588 irreducible k-points) to 4.3 min (3,816 irreducible k-points) on 16 vCPUs, summing to 12 min.", "BoltzTraP2, band interpolation and Boltzmann transport (4 atoms, 8 bands, 3,816 irreducible k-points): 2.0 min on 4 vCPUs (AMD EPYC).", "BoltzTraP2, band interpolation and search for valleys (4 atoms, 8 bands, 710 irreducible k-points): 29 s on 4 vCPUs (Intel Xeon).", "Together these used 6.1 vCPU-hours."]}}